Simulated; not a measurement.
{"formula": "MoFe", "space_group": "R-3m", "property": "magnetic ground state among collinear orders", "method": {"name": "r²SCAN", "program": "dft", "known_error": "On metals of V to Ni other than oxides and halides in our tests, it told rightly whether a magnet has a net moment or is an antiferromagnet in 82 of 96, made strong magnets' net moments 14% too large on average, and gave moments to 13 of 22 that have no magnetic order. Its competing phases and elements may have used any of our builds. Put on one zero, their energies agreed within 0.13 meV per atom in nine of ten, but about one magnetic run in fifty ended in another state."}, "notes": ["The moments are spins alone, and a site's is that within a sphere whose radius is about 0.4 of its atom's shortest bond.", "A label such as Mo3 counts that element's sites, in the structure's order.", "r²SCAN puts the magnetic metals Cr, Fe and Co too low in energy beside many of their compounds, so one that has been made can seem unstable, most of all where that element is among its competing phases.", "Plain r²SCAN's moments in the antiferromagnetic metals that we tested were about right where the measured ones are large, but 1 to 2 μB too high where those are about 2 μB or less. Plain r²SCAN also gives moments, small or large, to many metals that have no magnetic order."], "caution": "Some of these results are doubtful; see the notes after them.", "values": {"magnetic_order": "antiferromagnetic", "kind_of_order_is_decided_in_this_method": true, "net_moment_μB_per_formula_unit": 0.0, "site_moments_μB": {"Mo3": [0.06, -0.06], "Mo4": [0.09, -0.09], "Mo5": [0.14, -0.14], "Mo6": [0.23, -0.23], "Mo7": [0.07, -0.07], "Fe1": [2.71, -2.71], "Fe2": [2.36, -2.36], "Fe3": [2.43, -2.43]}, "list_of_orders": [{"order": "the ground state's order (spins opposed in none of the Fe1–Fe3 pairs at 2.42 Å, all of the Fe2–Fe2 pairs at 4.39 Å and all of the Fe2–Fe3 pairs at 4.72 Å)", "energy_meV_per_magnetic_atom": -36}, {"order": "spins opposed in none of the Fe1–Fe3 pairs at 2.42 Å, none of the Fe2–Fe2 pairs at 4.39 Å and all of the Fe2–Fe3 pairs at 4.72 Å", "energy_meV_per_magnetic_atom": -25}, {"order": "spins opposed in half of the Fe1–Fe3 pairs at 2.42 Å, all of the Fe2–Fe2 pairs at 4.39 Å and all of the Fe2–Fe3 pairs at 4.72 Å", "energy_meV_per_magnetic_atom": -21}, {"order": "parallel spins", "energy_meV_per_magnetic_atom": 0}]}, "structure": {"cell": {"a": 4.808, "c": 52.518}, "sites": [["Mo", "3a", 0, 0, 0], ["Mo", "6c", 0, 0, 0.0847], ["Mo", "6c", 0, 0, 0.1749], ["Mo", "6c", 0, 0, 0.2264], ["Mo", "6c", 0, 0, 0.2726], ["Mo", "6c", 0, 0, 0.326], ["Mo", "6c", 0, 0, 0.4176], ["Fe", "3b", 0, 0, 0.5], ["Fe", "18h", 0.1645, 0.8355, 0.627], ["Fe", "18h", 0.1653, 0.8347, 0.129]], "relaxed_in": "r²SCAN", "starting_structure": "a guess, made by putting other elements into another crystal's structure, and relaxing or resizing it with learned potentials"}, "ground_state": {"method": "r²SCAN", "program": "dft", "energy_above_hull_meV_per_atom": 144}, "notes_on_the_results": {"notes": ["By their coarse meshes of k-points, the list's energies can be several meV off.", "Spins are parallel out to 4.20 Å, and opposed in all of the Fe2–Fe2 pairs at 4.40 Å and in all of the Fe2–Fe3 pairs at 4.69 Å.", "This is the lowest state found from 78 collinear starts. The list's distances and energies, per Fe, are from rougher runs with fewer k-points, on the structure relaxed from parallel spins. With the two compared states relaxed and with the full k-points, this state lies 37 meV per Fe below parallel spins. The list leaves out further states, from −20 up."]}}